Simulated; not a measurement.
{"formula": "Li3CuB3O7", "space_group": "P-1", "property": "orbital make-up of the electronic states", "method": {"name": "r²SCAN+U (U = 3 eV on Cu), with Löwdin's projections of the states", "program": "our DFT code", "known_error": "In our tests on eleven compounds of Cr to Ni, VASP's U, which acts on other orbitals than our DFT code's, gave the d states 1 to 9 points more of the valence edge, in one made the lowest empty state another band's, and moved the d states' centre up by up to 0.4 eV and the anion's p down by up to 0.6 in the five where those were compared, while another choice of orbitals often changes a share by 10 to 60% of itself."}, "notes": ["Our DFT code projects the states on free atoms' orbitals, made orthogonal by Löwdin's method, and our own script averages over energy, so counts and shares are approximate.", "A shell's centre is the mean energy of the middle 80% of its filled states, over all its element's atoms, and its marks are the means around their 10% and 90% points. Its count includes its share of the bonds, so a formally empty shell has one too.", "What a shell has below the lowest energy that is counted, as in the 2s bands of N, O and F, is left out, so its count can be short.", "Energies are from the valence-band top, and states are counted down to −12 eV. A shell may have gaps between its marks, so its centre is a mean and needn't be a level. Weight in a distant band can pull a mark far out, and the centre too.", "The U lowers the filled states of the shell that it acts on and raises the empty ones, so these figures depend on its size.", "The shares of the highest filled and the lowest empty state are means over any states that are degenerate with them. Those within 0.3 eV can differ, since a flatter band nearby can outweigh that state.", "The rest of the states lies in shells that aren't named, such as most elements' outer s, or in no orbital, as between the atoms. Most metals' empty p shells aren't projected on, so their neighbours' counts and shares take in part of that weight.", "The remaining notes are on the crystal's structure and ground state.", "In our tests on ten oxides and oxychlorides of divalent Cu, the gap in r²SCAN with a U missed measured ones by 0.4 eV on average, and was from 1.0 too narrow to 0.4 too wide.", "r²SCAN+U can choose the wrong magnetic order, or give one to a crystal that really has none."], "caution": "The crystal's structure or ground state is in some doubt; see the notes after the results.", "values": {"filled_shells": {"Cu 3d": {"electrons_per_atom": 9.2, "centre_eV": -3.14, "lower_mark_eV": -5.6, "upper_mark_eV": -1.2}, "B 2p": {"electrons_per_atom": 1.1, "centre_eV": -5.07, "lower_mark_eV": -7.9, "upper_mark_eV": -2.6}, "O 2p": {"electrons_per_atom": 5.1, "centre_eV": -3.29, "lower_mark_eV": -7.0, "upper_mark_eV": -1.0}}, "shares_within_0.3_eV_of_the_valence_band_top_percent": {"O 2p": 74, "Cu 3d": 21, "B 2p": 1, "the rest": 4}, "shares_within_0.3_eV_of_the_conduction_band_bottom_percent": {"Cu 3d": 66, "O 2p": 27, "B 2p": 1, "the rest": 5}, "shares_of_the_highest_filled_state_percent": {"O 2p": 77, "Cu 3d": 19, "B 2p": 1, "the rest": 4}, "shares_of_the_lowest_empty_state_percent": {"Cu 3d": 66, "O 2p": 26, "B 2p": 2, "the rest": 6}}, "structure": {"cell": {"a": 3.284, "b": 8.759, "c": 9.455, "alpha": 84.47, "beta": 88.41, "gamma": 85.16}, "sites": [["Li", "2i", 0.0136, 0.0906, 0.1385], ["Li", "2i", 0.0318, 0.7464, 0.4566], ["Li", "2i", 0.4862, 0.9729, 0.3673], ["Cu", "2i", 0.3996, 0.3392, 0.037], ["B", "2i", 0.0553, 0.2098, 0.8034], ["B", "2i", 0.2314, 0.4869, 0.7513], ["B", "2i", 0.4457, 0.7473, 0.6634], ["O", "2i", 0.0245, 0.9069, 0.2718], ["O", "2i", 0.092, 0.3522, 0.7148], ["O", "2i", 0.0983, 0.1976, 0.9466], ["O", "2i", 0.2645, 0.6074, 0.6476], ["O", "2i", 0.3321, 0.5007, 0.8857], ["O", "2i", 0.4802, 0.2022, 0.2078], ["O", "2i", 0.4878, 0.1673, 0.4597]], "relaxed_in": "r²SCAN+U (U = 3 eV on Cu)", "starting_structure": "a calculated one from the Materials Project"}, "ground_state": {"method": "r²SCAN+U", "program": "our DFT code", "energy_above_hull_meV_per_atom": 24, "magnetic_order": "antiferromagnetic"}, "notes_on_the_results": {"notes": ["The remaining notes are on the crystal's structure and ground state.", "The electrons with a U may settle in several states, and this is the lowest that a search found in this cell."]}, "run_times": {"this_property": ["Our DFT code, r²SCAN+U single point with density of states (56 atoms, 36 k-points, 378-point k-mesh for the density of states, spin-polarised): 3.7 min on 16 vCPUs (AMD EPYC)."]}}